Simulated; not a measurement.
{"formula": "Zr2AuGa", "space_group": "P4/mmm", "property": "optical response and colour of a metal", "method": {"name": "r²SCAN", "program": "dft", "known_error": "In our tests on 21 metals, its reflectance near 633 nm missed the measured one by 4 percentage points in the median, but by 19 to 28 in copper, TiN and AuAl₂, and in an earlier test by 38 in VN."}, "notes": ["The spectrum is that of independent particles, without local fields or spin–orbit coupling. The free electrons' damping isn't calculated, but taken as 0.1 eV. The transitions between bands are smeared by 0.1 eV, and their lifetimes, which would smooth peaks and dips, are left out.", "A reflectance is a flat surface's at normal incidence, and the colour is that of its mirror reflection in daylight. They and ε are means over polarisations. The film is free-standing and has that mean ε, and the sunlight is AM1.5G. The sphere is far smaller than the wavelength, and a value for a range is a mean over photon energy.", "r²SCAN puts the filled d bands of Au too high, so any transitions from them begin too low, in a true metal by some tenths of an eV.", "The lowest plasmon is taken as the first energy at which ε₁ rises through zero with an ε₂ under 2, or under 5 if that zero is sharp. The strongest peak of energy loss can lie far higher. Over 8 eV ε₁ often grazes zero, so the plasmon can be many eV wide, and another zero could have counted. Its energy hasn't been tested against measurement."], "structure": {"cell": {"a": 3.075, "c": 8.037}, "sites": [["Zr", "2g", 0, 0, 0.2557], ["Au", "1c", 0.5, 0.5, 0], ["Ga", "1d", 0.5, 0.5, 0.5]], "relaxed_in": "r²SCAN", "starting_structure": "a calculated one from the Alexandria database"}, "values": {"unscreened_plasma_energy_of_free_electrons_eV": 4.95, "least_unscreened_plasma_energy_over_polarisations_eV": 3.43, "polarisation_of_plasmon_and_onset": "across c", "lowest_plasmon_eV": 14.14, "interband_onset_eV": null, "reflectance_percent": {"450 nm": 46, "550 nm": 54, "633 nm": 55, "650 nm": 54}, "permittivity_at_633_nm": {"ε1": -0.17, "ε2": 21}, "interband_ε2": {"0.5 eV": 43, "0.75 eV": 29, "1 eV": 32, "1.25 eV": 30, "1.5 eV": 19, "2 eV": 20, "3 eV": 15, "5 eV": 9.7}, "plasmonic_quality_−ε1/ε2_at_633_nm": 0.01, "colour_CIELAB": {"L*": 78, "a*": -1, "b*": 7, "C*": 7}, "sunlight_absorbed_by_an_opaque_piece_percent": 42, "daylight_through_a_10_nm_film_percent": 25, "width_of_hyperbolic_range_eV": 0.0, "absorption_of_a_small_sphere_in_water_um2_per_um3": {"400 to 700 nm": 16, "700 to 1350 nm": 5.7}, "mean_interband_ε2_from_800_to_2500_nm": 30}, "ground_state": {"method": "r²SCAN", "program": "dft", "energy_above_hull_meV_per_atom": 85, "magnetic_order": "none"}, "notes_on_the_results": {"notes": ["The free electrons' plasma energy is 4.95 eV (5.5 across c and 3.4 along c). The plasmon is given for light polarised across c, where the crystal conducts best. That polarisation's ε₁ first rises through zero at 1.68 eV, but with an ε₂ of 19 that is too damped to count as a plasmon. The lowest zero that is sharp, or has little loss, is the plasmon at 14.14 eV.", "For light polarised across c, the ε₂ of the transitions between bands is already over 1 at 0.3 eV, the lowest energy that is looked at, so no onset is given. A clear window, in which it stays under 1 just above the plasmon, is looked for only where the plasmon lies under 5 eV.", "At 633 nm, depending on the polarisation, it reflects 55% across c and 53% along c, a contrast of 2 points.", "The absorption of a small sphere of it in water has no strong, clear peak between 0.5 and 5 eV, but rises to 49 μm² per μm³ by 5 eV. The sphere's plasmon needs ε₁ near −3.5 and a small ε₂.", "From 3.12 eV to 6.47 eV, ε₁ is negative for one polarisation and positive for another, and that is the widest of several such stretches. But to count as hyperbolic it has to be larger in size than ε₂ in both, and no such range is 0.05 eV wide. Within that stretch it comes nearest at 5.72 eV, where ε is −3.1 + 8.4i across c and 2.8 + 8.6i along c."]}, "run_times": {"this_property": ["r²SCAN single point with independent-particle optics (4 atoms, 768 k-points, 192-point k-mesh for the optics, 63 bands, k·p interpolation between the k-points): 35 s on 4 vCPUs (AMD EPYC)."]}}